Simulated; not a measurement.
{"formula": "LaMgCrSnO6", "space_group": "Pc", "property": "relaxed structure and formation energy", "method": {"name": "r²SCAN+U (U = 1 eV on Cr)", "program": "dft", "known_error": "On oxides and halides with a U in our tests, it missed measured formation enthalpies by 0.03 eV per atom and volumes by 1% on average. Its competing phases and elements may have used any of our builds. Put on one zero, their energies agreed within 0.13 meV per atom in nine of ten, but about one magnetic run in fifty ended in another state."}, "notes": ["A learned potential took the relaxation's first steps, and DFT finished it. No distortion of lower symmetry was looked for, except any that an order of spins or orbitals brings, so the crystal may be unstable against one.", "The values with spin–orbit coupling rest on a further run, with no atom moved and the spins started along c. All the others leave it out.", "The hull is built from a list of measured and predicted phases of these elements, in the same method. Most of those were relaxed by a learned potential and then loosely by DFT, which in a few left the potential's cell as it was.", "The energies of the metals with a U, and of O₂, F₂ and Cl₂, each have a shift that is fitted to measured formation enthalpies.", "A label such as O1 counts that element's sites, in the structure's order.", "Our list of phases has no other structure of this formula, so none was compared.", "The relaxed crystal is itself among the listed phases, one from the Materials Project.", "In our tests on oxides, the gap in r²SCAN with a U missed measured ones by 0.5 eV on average, and was about as often too wide as too narrow.", "r²SCAN+U can choose the wrong magnetic order, or give one to a crystal that really has none."], "caution": "Some of these results are doubtful; see the notes after them.", "values": {"formation_energy_eV_per_atom": -2.685, "energy_above_hull_meV_per_atom": 136, "band_gap_eV": 2.73, "gap_is_direct": true, "least_direct_gap_eV": 2.73, "density_g_per_cm3": 6.13, "volume_Å3_per_atom": 11.64, "magnetic_order": "ferromagnetic", "kind_of_order_is_decided_in_this_method": false, "net_moment_μB_per_formula_unit": 3.0, "formation_energy_with_spin_orbit_eV_per_atom": -2.683, "band_gap_with_spin_orbit_eV": 2.73, "dimensions_of_bonding": 3, "is_polar": true, "nearest_neighbours_Å": {"Cr–O": 1.96, "Sn–O": 2.03, "Mg–O": 2.16, "La–O": 2.33}, "neighbours": {"La": "8 O at 2.33 to 2.81 Å [2 more O at 3.16 to 3.23 Å]", "Mg": "6 O at 2.16 to 2.31 Å [distorted MgO₆ trigonal prism; 2 more O at 2.94 Å]", "Cr": "6 O at 1.96 to 2.06 Å [CrO₆ octahedron, angles 81 to 96°]", "Sn": "6 O at 2.03 to 2.08 Å [SnO₆ octahedron, angles 80 to 96°]", "O1, O3, O5 and O6": "1 Cr at 1.96 to 2.06 Å, 1 Sn at 2.03 to 2.08 Å, 1 Mg at 2.16 to 2.31 Å and 1 La at 2.33 to 2.57 Å", "O2 and O4": "1 Cr at 2.03 Å, 1 Sn at 2.06 to 2.08 Å, 1 Mg at 2.19 to 2.21 Å and 2 La at 2.64 to 2.81 Å"}, "shortest_distances_of_other_pairs_Å": {"Mg–Cr": 3.13, "Mg–Sn": 3.15, "La–Sn": 3.22, "La–Cr": 3.23, "La–Mg": 3.63, "Cr–Sn": 3.85}, "lowest_mixture_of_other_formulas": [{"formula": "La2Sn2O7", "space_group": "Fd-3m", "share_of_atoms": 0.55, "formation_energy_eV_per_atom": -2.907, "structure_is_from": "the Materials Project"}, {"formula": "MgCr2O4", "space_group": "Fd-3m", "share_of_atoms": 0.35, "formation_energy_eV_per_atom": -2.621, "structure_is_from": "the Materials Project"}, {"formula": "MgO", "space_group": "Fm-3m", "share_of_atoms": 0.1, "formation_energy_eV_per_atom": -3.047, "structure_is_from": "the Materials Project"}], "energy_above_that_mixture_meV_per_atom": 136}, "structure": {"cell": {"a": 5.387, "b": 5.569, "c": 9.408, "beta": 124.41}, "sites": [["La", "2a", 0, 0.2139, 0], ["Mg", "2a", 0.4596, 0.3095, 0.5002], ["Cr", "2a", 0.2392, 0.2512, 0.7489], ["Sn", "2a", 0.7409, 0.2491, 0.2526], ["O", "2a", 0.0301, 0.4744, 0.8101], ["O", "2a", 0.1163, 0.0524, 0.3125], ["O", "2a", 0.3989, 0.4826, 0.187], ["O", "2a", 0.4849, 0.0584, 0.6874], ["O", "2a", 0.5736, 0.3038, 0.9952], ["O", "2a", 0.8531, 0.2242, 0.5032]], "relaxed_in": "r²SCAN+U (U = 1 eV on Cr)", "before_relaxation": {"source": "a calculated one from the Alexandria database", "space_group": "Pc", "cell": {"a": 5.44, "b": 5.632, "c": 9.532, "beta": 124.34}, "sites": [["La", "2a", 0, 0.2087, 0], ["Mg", "2a", 0.4609, 0.3091, 0.5011], ["Cr", "2a", 0.2379, 0.2511, 0.7489], ["Sn", "2a", 0.7396, 0.2509, 0.2525], ["O", "2a", 0.0247, 0.4683, 0.8123], ["O", "2a", 0.1189, 0.0561, 0.3138], ["O", "2a", 0.3898, 0.4786, 0.1835], ["O", "2a", 0.485, 0.0599, 0.6862], ["O", "2a", 0.5788, 0.3087, 0.9954], ["O", "2a", 0.85, 0.219, 0.503]]}}, "notes_on_the_results": {"notes": ["Through its 8 O, La shares faces with 1 Cr and 1 Sn, edges with 2 Mg, 2 Cr and 2 Sn, and corners with 4 La, 4 Mg, 1 Cr and 1 Sn. Through its 6 O, Mg shares edges with 2 La, 2 Cr and 2 Sn, and corners with 4 La, 2 Cr and 2 Sn. Through its 6 O, Cr shares a face with 1 La, edges with 2 La and 2 Mg, and corners with 1 La, 2 Mg and 6 Sn. Through its 6 O, Sn shares a face with 1 La, edges with 2 La and 2 Mg, and corners with 1 La, 2 Mg and 6 Cr.", "The formation energy is relative to double hcp La, hcp Mg, Cr's fitted energy, grey Sn and O₂'s fitted energy.", "The magnetic order is undecided, since the lowest states are too close to rank with confidence.", "The gap depends on the order: in r²SCAN+U and on the same k-points, another state, with opposed spins and no net moment, has a gap that is 0.26 eV wider.", "Occupations of the d shells' natural orbitals, out of 1 for each spin, with U = 1 eV on Cr: Cr, majority 0.98 × 3, 0.30 × 2 and minority 0.24, 0.23, 0.10, 0.09 × 2.", "The band gap is direct, at Γ. Both edges of the gap belong to the majority spin."]}, "run_times": {"relaxation_and_ground_state": ["The learned potential PET-OMat, first guess at the structure, which DFT may not use (20 atoms): 8 s on 4 vCPUs (AMD EPYC).", "r²SCAN+U single point, 7 runs (20 atoms): from 19 s (36 k-points, light settings) to 30 s (54 k-points, spin-polarised, light settings) on 4 vCPUs (AMD EPYC), summing to 2.8 min.", "r²SCAN+U single point, 15 runs (spin-polarised): from 12 s (20 atoms, 36 k-points, light settings) to 92 s (40 atoms, 96 k-points) on 16 vCPUs (AMD EPYC), summing to 6.0 min.", "r²SCAN+U relaxation (20 atoms, 36 k-points, spin-polarised, 6 steps): 21 s on 16 vCPUs (AMD EPYC).", "r²SCAN+U single point with band energies, 4 runs (20 atoms, spin-polarised): from 13 s (24 k-points, bands at 15 k-points) to 56 s (192 k-points, bands at 96 k-points) on 16 vCPUs (AMD EPYC), summing to 2.2 min.", "r²SCAN+U+SOC single point with band energies (20 atoms, 24 k-points, bands at 15 k-points): 24 s on 16 vCPUs (AMD EPYC).", "Together these used 2.6 vCPU-hours."]}}